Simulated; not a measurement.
{"formula": "MgFeTi4O10", "space_group": "Amm2", "property": "effective masses", "method": {"name": "r²SCAN+U without spin–orbit coupling or phonons, as the bare bands' conductivity masses, averaged over each edge's carriers at 300 K", "program": "The DFT code and BoltzTraP2 26.3.1"}, "notes": ["A carrier's mass is the harmonic mean over directions.", "The distance to the next band is the least at one k-point, among the states within 0.1 eV of the edge.", "The masses are averaged over magnetic domains.", "The moments are held in their order, which a real crystal may have lost at 300 K. Another order, even of nearly the same energy, can halve or double a heavy mass.", "Values are capped at 50 mₑ. A heavier mass is only rough, and the interpolation's noise can make it far too light.", "These masses can depend strongly on the U, and with the same U two codes differed by a quarter in one of our tests. Real carriers in such a crystal may hop as small polarons, which are left out.", "The remaining notes are on the crystal's structure and ground state.", "In our tests on oxides, the gap in r²SCAN with a U missed measured ones by 0.5 eV on average, and was about as often too wide as too narrow.", "r²SCAN+U can choose the wrong magnetic order, or give one to a crystal that really has none."], "caution": "Some of these results are doubtful; see the notes after them.", "structure": {"cell": {"a": 10.076, "b": 3.738, "c": 9.78}, "sites": [["Mg", "2a", 0, 0, 0], ["Fe", "2b", 0.5, 0, 0.3873], ["Ti", "4c", 0.1814, 0, 0.3276], ["Ti", "4c", 0.3149, 0, 0.0607], ["O", "2a", 0, 0, 0.4122], ["O", "2b", 0.5, 0, 0.9891], ["O", "4c", 0.1363, 0, 0.1487], ["O", "4c", 0.1868, 0, 0.8817], ["O", "4c", 0.3074, 0, 0.5085], ["O", "4c", 0.3605, 0, 0.241]], "relaxed_in": "r²SCAN+U (U = 2.5 eV on Fe and 1.4 eV on Ti)", "starting_structure": "a calculated one from the Materials Project"}, "values": {"electron_mass_mₑ": 2.9, "electron_masses_by_direction_mₑ": {"along b": 1.3, "along a": 3.9, "along c": "over 50"}, "electron_density_of_states_mass_mₑ": 7.1, "effective_density_of_conduction_states_at_300_K_per_cm3": 4.7e+20, "distance_to_the_next_conduction_band_of_its_spin_eV": 0.02, "hole_mass_mₑ": "over 50", "hole_masses_by_direction_mₑ": {"along c": 43, "along b": "over 50", "along a": "over 50"}, "hole_density_of_states_mass_mₑ": 18, "effective_density_of_valence_states_at_300_K_per_cm3": 1.8e+21, "distance_to_the_next_valence_band_of_its_spin_eV": 1.37}, "ground_state": {"method": "r²SCAN+U", "program": "dft", "energy_above_hull_meV_per_atom": 1, "magnetic_order": "antiferromagnetic"}, "notes_on_the_results": {"notes": ["Electrons: 1.26 mₑ along b, 3.90 along a and 1300 along c, with a harmonic mean of 2.86. Their density-of-states mass, with all bands and valleys, is 7.06 mₑ. At the edge's own wavevector, the next band of its spin lies 0.38 eV higher. Among the states within 0.1 eV of the edge, that vertical distance falls to about 0.02 eV.", "Holes: 43.3 mₑ along c, 100 along b and 290 along a, with a harmonic mean of 83. Their density-of-states mass, with all bands and valleys, is 17.5 mₑ. At the edge's own wavevector, the next band of its spin lies 1.39 eV lower. Among the states within 0.1 eV of the edge, that vertical distance falls to about 1.37 eV.", "The magnetic cell is twice as large as the crystal's primitive cell. That folds the bands, so the next band can be the same one, brought from another wavevector."], "on_the_method": {"known_error": "We have no test on magnets or on bands as narrow as its holes', whose masses depend strongly on the functional and the U, and whose real carriers often hop as small polarons."}}, "run_times": {"this_property": ["r²SCAN+U single point with band energies, 6 runs (32 atoms, 120 k-points, spin-polarised): from 33 s (bands at 1 k-point) to 3.8 min (bands at 320 k-points) on 16 vCPUs (AMD EPYC), summing to 14 min.", "BoltzTraP2, band interpolation and Boltzmann transport (32 atoms, 8 bands, 565 irreducible k-points): 5 s on 4 vCPUs (AMD EPYC).", "Together these used 3.9 vCPU-hours."]}}